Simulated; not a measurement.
{"formula": "Mg2Pd9Zn", "space_group": "P4/mmm", "property": "orbital make-up of the electronic states", "method": {"name": "r²SCAN, with Löwdin's projections of the states", "program": "our DFT code", "known_error": "In our tests on 61 crystals, our DFT code and VASP agreed within 0.05 eV on a centre and 1 point on a share nine times in ten, but another choice of orbitals often changes a share by 10 to 60% of itself, and typically moves a centre by 0.1 eV, or by 0.3 for an early metal's d and 0.7 for a metal's p."}, "notes": ["Our DFT code projects the states on free atoms' orbitals, made orthogonal by Löwdin's method, and our own script averages over energy, so counts and shares are approximate.", "A shell's centre is the mean energy of the middle 80% of its filled states, over all its element's atoms, and its marks are the means around their 10% and 90% points. Its count includes its share of the bonds, so a formally empty shell has one too.", "In our tests against measurement (in arXiv:1505.05245 and arXiv:2007.11150), r²SCAN put the d states of Zn and Cd 1.6 to 3.2 eV too high.", "Energies are from the Fermi level, and states are counted down to −12 eV, or −17 for Zn 3d. A shell may have gaps between its marks, so its centre is a mean and needn't be a level. Weight in a distant band can pull a mark far out, and the centre too.", "Densities of states are of both spins, and are converged to about 5%, except beside narrow peaks and in dips. Those at the Fermi level are averaged over about 0.1 eV, so beside a steep edge they take in its tail.", "The rest of the states lies in shells that aren't named, such as most elements' outer s, or in no orbital, as between the atoms. Most metals' empty p shells aren't projected on, so their neighbours' counts and shares take in part of that weight."], "structure": {"cell": {"a": 3.91, "c": 11.747}, "sites": [["Mg", "2g", 0, 0, 0.3306], ["Pd", "1c", 0.5, 0.5, 0], ["Pd", "2e", 0, 0.5, 0.5], ["Pd", "2h", 0.5, 0.5, 0.3318], ["Pd", "4i", 0, 0.5, 0.1621], ["Zn", "1a", 0, 0, 0]], "relaxed_in": "r²SCAN", "starting_structure": "a calculated one from the Alexandria database"}, "values": {"filled_shells": {"Pd 4d": {"electrons_per_atom": 9.4, "centre_eV": -2.59, "lower_mark_eV": -4.4, "upper_mark_eV": -0.8}, "Zn 3d": {"electrons_per_atom": 10.0, "centre_eV": -7.0, "lower_mark_eV": -7.1, "upper_mark_eV": -6.4}}, "states_at_the_fermi_level_per_eV_per_atom": 0.94, "mean_states_per_eV_per_atom_in_ranges_from_the_fermi_level": {"−1.5 to 0 eV": 1.33, "−0.3 to 0 eV": 1.04, "0 to 0.3 eV": 0.7, "0 to 1.5 eV": 0.31}, "shares_at_the_fermi_level_percent": {"Pd 4d": 84, "the rest": 16}, "states_at_the_fermi_level_per_eV_per_atom_of_its_element": {"Pd 4d": 1.05, "Zn 3d": 0.012}}, "ground_state": {"method": "r²SCAN", "program": "our DFT code", "energy_above_hull_meV_per_atom": 27, "magnetic_order": "none"}, "notes_on_the_results": {"notes": ["Within 1.5 eV of the Fermi level the density of states, per eV and atom and averaged over about 0.1 eV, is highest (2.63) at the lower end of that range. Within 1.5 eV of the Fermi level it is lowest (0.15) at the upper end of that range."]}, "run_times": {"this_property": ["Our DFT code, r²SCAN single point with density of states (12 atoms, 243 k-points, 1,734-point k-mesh for the density of states): 18 s on 16 vCPUs (AMD EPYC)."]}}